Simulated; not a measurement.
{"formula": "Ba4Co2S4I5", "space_group": "I4/m", "property": "magnetic ground state among collinear orders", "method": {"name": "r²SCAN+rVV10", "program": "dft", "known_error": "On insulators without a U in our tests, it told rightly whether a magnet has a net moment or is an antiferromagnet in 124 of 135, missed measured ordered moments by 0.4 μB on average, and gave an order to 9 of 22 that really have none. Its competing phases and elements may have used any of our builds. Put on one zero, their energies agreed within 0.13 meV per atom in nine of ten, but about one magnetic run in fifty ended in another state."}, "notes": ["The moments are spins alone, and a site's is that within a sphere whose radius is about 0.4 of its atom's shortest bond.", "The values with spin–orbit coupling rest on a further run, with no atom moved and the spins started along c. All the others leave it out.", "Without a U, the gap in r²SCAN+rVV10 of a compound with moments on an open d shell can be several times too narrow."], "caution": "Some of these results are doubtful; see the notes after them.", "values": {"magnetic_order": "ferrimagnetic", "kind_of_order_is_decided_in_this_method": true, "net_moment_μB_per_formula_unit": 1.0, "magnetisation_T": 0.024, "site_moments_μB": {"Co": [2.17, -1.49], "S": 0.05}, "with_spin_orbit": {"sizes_of_spin_moments_μB": {"Co": {"from": 1.49, "to": 2.17}}, "net_spin_moment_μB_per_formula_unit": 1.0}, "without_it_on_the_same_k_points": {"sizes_of_spin_moments_μB": {"Co": {"from": 1.49, "to": 2.17}}, "net_spin_moment_μB_per_formula_unit": 1.0}, "list_of_orders": [{"order": "the ground state's order (spins opposed in all of the Co–Co pairs at 2.54 Å and all at 9.73 Å)", "energy_meV_per_magnetic_atom": -50}, {"order": "spins opposed in all of the Co–Co pairs at 2.54 Å and half at 9.73 Å", "energy_meV_per_magnetic_atom": -50}, {"order": "spins opposed in all of the Co–Co pairs at 2.54 Å and none at 9.73 Å", "energy_meV_per_magnetic_atom": -49}, {"order": "spins opposed in none of the Co–Co pairs at 2.54 Å and all at 9.73 Å (2.4 μB on Co)", "energy_meV_per_magnetic_atom": -2.2}, {"order": "parallel spins (2.4 μB on Co)", "energy_meV_per_magnetic_atom": 0}]}, "structure": {"cell": {"a": 13.757, "c": 5.083}, "sites": [["Ba", "8h", 0.0577, 0.2501, 0], ["Co", "4d", 0, 0.5, 0.25], ["S", "8h", 0.0999, 0.5844, 0], ["I", "2a", 0, 0, 0], ["I", "8h", 0.2965, 0.3668, 0]], "relaxed_in": "r²SCAN+rVV10", "starting_structure": "a calculated one, made by putting other elements into a structure from the Materials Project or the Crystallography Open Database and relaxing it with the learned potential PET-OMat"}, "ground_state": {"method": "r²SCAN+rVV10", "program": "dft", "energy_above_hull_meV_per_atom": 0}, "notes_on_the_results": {"notes": ["By their coarse meshes of k-points, the list's energies can be several meV off.", "Spins are opposed in all of the Co–Co pairs at 2.54 Å.", "This is the lowest state found from eight collinear starts. The list's distances and energies, per Co, are from rougher runs with fewer k-points, on the structure relaxed from parallel spins. With the two compared states relaxed and with the full k-points, this state lies 114 meV per Co below parallel spins. The list leaves out further states, from −1.1 up.", "In its magnetic order, a distortion shifts atoms by up to 0.02 Å, which is averaged out in the structure that is given."]}}